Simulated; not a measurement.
{"formula": "CaMnTi(PO4)3", "space_group": "Cc", "property": "band gap and magnetic moments under pressure", "method": {"name": "r²SCAN+U (U = 1.7 eV on Mn and 1.4 eV on Ti), from cells of slightly less and more volume with the shape and atoms relaxed, at 0 K", "program": "dft", "known_error": "In our tests of r²SCAN on nine mostly stiff crystals without moments, the gap's dE/d ln V was on average 1.0 eV from the measured one and its dE/dP 7 meV per GPa, though a soft crystal's error per GPa can be many times that, and those tests say nothing of a magnet's slopes."}, "notes": ["The remaining notes are on the crystal's structure and ground state.", "In our tests on oxides, the gap in r²SCAN with a U missed measured ones by 0.5 eV on average, and was about as often too wide as too narrow.", "r²SCAN+U can choose the wrong magnetic order, or give one to a crystal that really has none."], "caution": "Some of these results are doubtful; see the notes after them.", "structure": {"cell": {"a": 14.923, "b": 8.519, "c": 8.888, "beta": 125.41}, "sites": [["Ca", "4a", -0.002, 0.2456, 0.0003], ["Mn", "4a", 0.1442, 0.2452, 0.4345], ["Ti", "4a", 0.3532, 0.2516, 0.0531], ["P", "4a", 0.1022, 0.1023, 0.7462], ["P", "4a", 0.2464, 0.463, 0.2327], ["P", "4a", 0.3939, 0.1043, 0.745], ["O", "4a", 0.0101, 0.1835, 0.748], ["O", "4a", 0.0908, 0.1287, 0.5694], ["O", "4a", 0.0924, 0.0765, 0.2599], ["O", "4a", 0.1645, 0.3558, 0.2297], ["O", "4a", 0.1834, 0.4343, 0.5618], ["O", "4a", 0.2109, 0.1651, 0.9186], ["O", "4a", 0.2906, 0.1635, 0.5683], ["O", "4a", 0.3127, 0.4372, 0.9122], ["O", "4a", 0.3343, 0.3644, 0.2347], ["O", "4a", 0.3981, 0.1456, 0.9187], ["O", "4a", 0.4016, 0.0767, 0.2448], ["O", "4a", 0.4903, 0.1757, 0.7513]], "relaxed_in": "r²SCAN+U (U = 1.7 eV on Mn and 1.4 eV on Ti)", "starting_structure": "a calculated one from the Materials Project"}, "values": {"gap_slope_with_pressure_meV_per_GPa": -0.2, "gap_slope_with_log_volume_eV": 0.03, "least_direct_gap_slope_with_log_volume_eV": 0.03, "log_moment_slope_with_log_volume": 0.17, "hydrostatic_bulk_modulus_GPa": 129}, "ground_state": {"method": "r²SCAN+U", "program": "dft", "energy_above_hull_meV_per_atom": 15, "band_gap_eV": 1.04, "magnetic_order": "ferromagnetic"}, "notes_on_the_results": {"notes": ["With 2% less and more volume (steps of 0.02 in ln V), and the shape and atoms relaxed, in the same magnetic order, the pressure changes by +2.70 and −2.47 GPa, which is a bulk modulus of 129 GPa. Each 1% of volume changes a by 0.32%, b by 0.33% and c by 0.39%, and the angles too.", "The r²SCAN+U gap changes by −2 meV when squeezed and by −1 meV when stretched, so dE/d ln V is 0.03 eV and dE/dP is −0.2 meV per GPa. The two sides differ, so that slope is rough.", "The gap stays direct, so the least direct gap has nearly the same slope.", "The integral of the spin density's size, which is 0.23 μB per atom, changes by −0.31% when squeezed and by +0.35% when stretched, so d ln m/d ln V is 0.17. The net moment doesn't change.", "A slope of under 1 eV in the volume is within the method's error, so even its sign is unsure.", "The remaining notes are on the crystal's structure and ground state.", "The gap depends on the magnetic order: on the k-points of the final runs in r²SCAN+U, an order with opposed spins at +4.4 meV per Mn has a gap about 0.4 eV wider than the given order's."]}, "run_times": {"this_property": ["r²SCAN+U relaxation in a fixed cell, 9 runs (36 atoms, 100 k-points, spin-polarised): from 2.0 min (1 step) to 8.3 min (7 steps) on 16 vCPUs, summing to 39 min.", "r²SCAN+U single point with band energies, 3 runs (36 atoms, 100 k-points, bands at 33 k-points, spin-polarised): 51 s to 2.7 min each on 16 vCPUs, summing to 4.8 min.", "Together these used 12 vCPU-hours."]}}